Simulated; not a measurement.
{"formula": "SrZnPF", "space_group": "P4/nmm", "property": "point defect", "of": {"defect": "O on P's site"}, "method": {"name": "DD-RSH-CAM supercell at one k-point, with the atoms held where r²SCAN left them after a search in PBEsol, and corrected for its size", "program": "VASP 6.6.1, with our DFT code for the band gap and the permittivities, and pydefect 0.10.1 for the correction", "known_error": "Seventeen donors' levels were 0.19 eV from measured ones on average, but the six deeper than 0.1 eV were 0.4 off and the worst 1.7."}, "notes": ["Charges from +1 to −1 were calculated, in a supercell of 64 atoms whose images lie 11.4 Å apart. There, at one mean-value k-point, away from Γ, VASP relaxed ten defect structures with PBEsol, and then, with r²SCAN, the best at each charge that the defect held. A relaxation stops, often at its first step in the second functional, once it is predicted to gain under 4 meV more in the first or 8 meV in the second, and that gain is counted. One that runs out of steps may have up to 50 meV left. The size correction (after Kumagai and Oba) uses a static permittivity of 12.1 to 16.5 by axis.", "Only the nearest neighbours are listed, so longer bonds may be left out.", "In our tests on seven alkali halides, DD-RSH-CAM's gap was within 0.45 eV of the measured one in five, and 0.8 and 1.3 eV too wide in the two fluorides. So this gap may be too wide, and levels may lie nearer one edge or both than is given.", "The remaining notes are on the crystal's structure and ground state.", "The gap in r²SCAN is typically 20 to 30% too narrow, by our tests."], "caution": "Some of these results are doubtful; see the notes after them.", "values": {"host_band_gap_eV": 2.25, "stable_charges": null, "transition_levels": [{"charges": "+1/-1", "above_valence_band_eV": null, "below_conduction_band_eV": null}]}, "structure": {"origin_choice": 2, "cell": {"a": 4.013, "c": 9.014}, "sites": [["Sr", "2c", 0.25, 0.25, 0.3412], ["Zn", "2a", 0.75, 0.25, 0], ["P", "2c", 0.25, 0.25, 0.8392], ["F", "2b", 0.75, 0.25, 0.5]], "relaxed_in": "r²SCAN", "starting_structure": "a measured one from the Crystallography Open Database"}, "ground_state": {"method": "r²SCAN", "program": "our DFT code", "energy_above_hull_meV_per_atom": 0, "magnetic_order": "none"}, "notes_on_the_results": {"notes": ["VASP then ran DD-RSH-CAM on two of the defect's structures and on the perfect cell, with the atoms held. Those are the states that were stable in r²SCAN or might become so, and the hybrid hasn't tested any other charge. The valence-band top is the perfect cell's highest level, moved by r²SCAN's step from its k-point to the true top, and the gap of 2.2 eV is DD-RSH-CAM's by our DFT code. DD-RSH-CAM's share of exact exchange falls from 100% at short range to 16% at long range, which is the inverse of the crystal's electronic permittivity, and is half way between at 0.4 Å.", "As the Fermi level rises through the gap, the defect's charge seems to go from +1 to −1. (+1/−1) isn't settled: at a charge of 0, the search for a trapped electron found only one that has at most a quarter of its orbital on any one atom, and whose depth this method can't give. Whatever that state's energy, the charges +1 and −1 cross 1.65 eV above the valence-band top and 0.60 eV below the conduction-band bottom, so the donor level is at least that deep. The charge of −1 may not be stable at all, since the state at a charge of 0 may lie lower.", "Counting from the valence-band top, the study from r²SCAN's energies, in HSE06's gap of 1.7 eV, has (+1/−1) unsettled at 1.30 eV.", "At a charge of +1, it has 4 Zn at 2.15 to 2.18 Å, where P had 4 Zn at 2.48 Å and 4 Sr at 3.27 Å (of which 4 Sr are now 3.64 to 3.67 Å away), and lies 0.6 Å off the site. At a charge of −1, it has 2 Zn at 1.97 Å and 3 Sr at 2.38 to 3.33 Å, where P had 4 Zn at 2.48 Å and 4 Sr at 3.27 Å (of which 1 Sr is now 4.29 Å away and 2 Zn are now 3.17 Å away), and lies 1.1 Å off the site."]}, "run_times": {"this_property": ["Our DFT code, r²SCAN DFPT permittivity and Born charges with their ground state (8 atoms, 144 k-points, 1,152-point k-mesh for the density and further k-points of its own for the field's response): 35 s on 16 vCPUs (AMD EPYC).", "Our DFT code, RPA@r²SCAN dielectric matrix at one q-point with its ground state (8 atoms, 4 k-points, 1,303 empty bands, 150 eV screening cutoff): 14 s on 16 vCPUs (AMD EPYC).", "Our DFT code, DD-RSH-CAM single point (8 atoms, 147 k-points): 23 s on 16 vCPUs (AMD EPYC).", "Our DFT code, r²SCAN single point (8 atoms, 64 k-points): 5 s on 4 vCPUs (AMD EPYC).", "Our DFT code, HSE06 single point (8 atoms, 147 k-points): 21 s on 16 vCPUs (AMD EPYC).", "Our DFT code, r²SCAN single point with band energies (8 atoms, 128 k-points, bands at 4 k-points): 7 s on 4 vCPUs (AMD EPYC).", "Our DFT code, r²SCAN DFPT Γ-point phonons, permittivity and Born charges with their ground state (8 atoms, 144 k-points, 1,152-point k-mesh for the density and further k-points of its own for the field's response): 47 s on 16 vCPUs (AMD EPYC).", "pydefect, finite-size charge corrections, 14 runs: 2 to 4 s each on 4 vCPUs, summing to 39 s.", "Its runs, timed or not, include those on the perfect crystal, and the semilocal search for the defect's structures."]}}